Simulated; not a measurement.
{"formula": "Co3Ir", "space_group": "Pmmm", "property": "orbital make-up of the electronic states", "method": {"name": "r²SCAN, with Löwdin's projections of the states", "program": "our DFT code", "known_error": "In our tests on 61 crystals, our DFT code and VASP agreed within 0.05 eV on a centre and 1 point on a share nine times in ten, but another choice of orbitals often changes a share by 10 to 60% of itself, and typically moves a centre by 0.1 eV, or by 0.3 for an early metal's d and 0.7 for a metal's p."}, "notes": ["Our DFT code projects the states on free atoms' orbitals, made orthogonal by Löwdin's method, and our own script averages over energy, so counts and shares are approximate.", "A shell's centre is the mean energy of the middle 80% of its filled states, over all its element's atoms, and its marks are the means around their 10% and 90% points. Its count includes its share of the bonds, so a formally empty shell has one too.", "Energies are from the Fermi level, and states are counted down to −12 eV. A shell may have gaps between its marks, so its centre is a mean and needn't be a level. Weight in a distant band can pull a mark far out, and the centre too.", "Densities of states are of both spins, and are converged to about 5%, except beside narrow peaks and in dips. Those at the Fermi level are averaged over about 0.1 eV, so beside a steep edge they take in its tail.", "The rest of the states lies in shells that aren't named, such as most elements' outer s, or in no orbital, as between the atoms. Most metals' empty p shells aren't projected on, so their neighbours' counts and shares take in part of that weight.", "These states are calculated without spin–orbit coupling, which would split Ir 5d.", "The remaining notes are on the crystal's structure and ground state.", "r²SCAN puts the magnetic metals Cr, Fe and Co too low in energy beside many of their compounds, so one that has been made can seem unstable, most of all where that element is among its competing phases.", "The magnetic orders were compared without spin–orbit coupling, which is strong on Ir, and can change which is lowest.", "r²SCAN can give a metal moments that are too large, or that the real one lacks, and can choose the wrong order."], "caution": "The crystal's structure or ground state is in some doubt; see the notes after the results.", "structure": {"cell": {"a": 2.632, "b": 3.532, "c": 5.17}, "sites": [["Co", "1a", 0, 0, 0], ["Co", "2t", 0.5, 0.5, 0.2372], ["Ir", "1c", 0, 0, 0.5]], "relaxed_in": "r²SCAN", "starting_structure": "a calculated one from the Alexandria database"}, "values": {"filled_shells": {"Co 3d": {"electrons_per_atom": 7.7, "centre_eV": -2.98, "lower_mark_eV": -5.2, "upper_mark_eV": -0.9}, "Ir 5d": {"electrons_per_atom": 8.1, "centre_eV": -3.52, "lower_mark_eV": -6.0, "upper_mark_eV": -0.8}}, "states_at_the_fermi_level_per_eV_per_atom": 0.74, "mean_states_per_eV_per_atom_in_ranges_from_the_fermi_level": {"−1.5 to 0 eV": 1.1, "−0.3 to 0 eV": 0.71, "0 to 0.3 eV": 0.92, "0 to 1.5 eV": 1.11}, "shares_at_the_fermi_level_percent": {"Co 3d": 69, "Ir 5d": 19, "the rest": 11}, "states_at_the_fermi_level_per_eV_per_atom_of_its_element": {"Co 3d": 0.68, "Ir 5d": 0.57}}, "ground_state": {"method": "r²SCAN", "program": "our DFT code", "energy_above_hull_meV_per_atom": 45, "magnetic_order": "ferromagnetic"}, "notes_on_the_results": {"notes": ["Within 1.5 eV of the Fermi level the density of states, per eV and atom and averaged over about 0.1 eV, is highest (1.45) at +1.15 eV. Within 1.5 eV of the Fermi level it is lowest (0.69) at −0.10 eV.", "The remaining notes are on the crystal's structure and ground state.", "Another structure of this formula, one built by analogy with a form of Mn₃Ir, in space group P6_3/mmc, lies 29 meV per atom below the crystal."]}, "run_times": {"this_property": ["Our DFT code, r²SCAN single point with density of states (4 atoms, 910 k-points, 6,175-point k-mesh for the density of states, spin-polarised): 36 s on 16 vCPUs (Intel Xeon)."]}}